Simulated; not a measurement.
{"formula": "Mg2VO3", "space_group": "P-3m1", "property": "a calculation that gave no result", "of": {"calculation": "a core-hole calculation", "settings": {"element": "V", "functional": "hse06"}}, "method": {"name": "a core-hole calculation in HSE06, for the crystal as relaxed in r²SCAN+U (U = 1 eV on V)", "program": "dft"}, "notes": ["The remaining notes are on the crystal's structure and ground state.", "In our tests on oxides, the gap in r²SCAN with a U missed measured ones by 0.5 eV on average, and was about as often too wide as too narrow.", "r²SCAN+U can choose the wrong magnetic order, or give one to a crystal that really has none."], "caution": "The crystal's structure or ground state is in some doubt; see the notes after the results.", "structure": {"cell": {"a": 2.983, "c": 7.427}, "sites": [["Mg", "2d", "1/3", "2/3", 0.3367], ["V", "1a", 0, 0, 0], ["O", "1b", 0, 0, 0.5], ["O", "2d", "1/3", "2/3", 0.8229]], "relaxed_in": "r²SCAN+U (U = 1 eV on V)", "starting_structure": "a calculated one from the Open Quantum Materials Database"}, "ground_state": {"method": "r²SCAN+U", "program": "dft", "energy_above_hull_meV_per_atom": 0, "magnetic_order": "antiferromagnetic"}, "notes_on_the_results": {"notes": ["The supercell needed more memory than a run is given here.", "The remaining notes are on the crystal's structure and ground state.", "The lowest calculated mixture of competing phases rests on the fitted energy of V, with which that metal's compounds are usually off by 0.1 eV for each of its atoms, and seldom by over 0.3. Alloys and other metal-rich compounds of V are left out in r²SCAN+U, and one of them might lower the mixture.", "A non-collinear magnetic order, of which none was calculated, is likely to be lower.", "In its magnetic order, a distortion strains the crystal by up to 0.3% and shifts atoms by up to 0.05 Å, which is averaged out in the structure that is given."]}, "run_times": {"this_calculation": ["HSE06 single point (24 atoms, 32 k-points, spin-polarised): 50 s on 16 vCPUs (AMD EPYC).", "PBEsol+U DFPT permittivity and Born charges with their ground state (24 atoms, 80 k-points, further k-points of its own for the field's response, spin-polarised): 57 s on 16 vCPUs (AMD EPYC).", "pydefect, image-charge correction: 2 s on 4 vCPUs (AMD EPYC).", "HSE06 ΔSCF core-level binding energy from a ground state and a core-hole run, out of memory (96 atoms, 8 k-points, spin-polarised): 10 s on 32 vCPUs (AMD EPYC).", "Together these used 34 vCPU-minutes."]}}